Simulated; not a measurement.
{"formula": "Ba2Au4ZnGa3", "space_group": "P-4m2", "property": "electric field gradients and quadrupole couplings", "method": {"name": "r²SCAN", "program": "dft", "known_error": "These runs use's own PAW data, which differ from the ground state's."}, "notes": ["The gradients are for atoms at rest. Vzz is the tensor's principal value of largest size. A coupling is the size of eQVzz/h, for the isotope's tabulated quadrupole moment Q (Stone, IAEA, INDC(NDS)-0833, 2021). A site's number counts its element's sites in the structure's order.", "Spin–orbit coupling is left out, which can move the gradients at and beside Au. In our tests it moved some heavy elements' by next to nothing, and Bi's in Bi₂Se₃ by over half."], "caution": "Some of these results are doubtful; see the notes after them.", "values": {"sites": {"Ba": {"Vzz_1e21_V_per_m2": 2.51, "asymmetry": 0.46, "isotope": "137Ba", "quadrupole_coupling_size_MHz": 14.3, "highest_NQR_line_MHz": 7.42}, "Au1": {"Vzz_1e21_V_per_m2": 16.5, "asymmetry": 0.0, "Vzz_axis": "along c", "isotope": "197Au", "quadrupole_coupling_size_MHz": 218, "highest_NQR_line_MHz": 109}, "Au2": {"Vzz_1e21_V_per_m2": 13.0, "asymmetry": 0.0, "Vzz_axis": "along c", "isotope": "197Au", "quadrupole_coupling_size_MHz": 172, "highest_NQR_line_MHz": 85.9}, "Au3": {"Vzz_1e21_V_per_m2": 13.5, "asymmetry": 0.48, "Vzz_axis": "at right angles to c", "isotope": "197Au", "quadrupole_coupling_size_MHz": 179, "highest_NQR_line_MHz": 93.0}, "Zn": {"Vzz_1e21_V_per_m2": 4.83, "asymmetry": 0.0, "isotope": "67Zn", "quadrupole_coupling_size_MHz": 14.2, "highest_NQR_line_MHz": 4.27}, "Ga1": {"Vzz_1e21_V_per_m2": -0.53, "asymmetry": 0.0, "isotope": "69Ga", "quadrupole_coupling_size_MHz": 2.18, "highest_NQR_line_MHz": 1.09}, "Ga2": {"Vzz_1e21_V_per_m2": -0.88, "asymmetry": 0.26, "isotope": "69Ga", "quadrupole_coupling_size_MHz": 3.66, "highest_NQR_line_MHz": 1.85}}}, "structure": {"cell": {"a": 4.704, "c": 10.291}, "sites": [["Ba", "2g", 0, 0.5, 0.2521], ["Au", "1a", 0, 0, 0], ["Au", "1b", 0.5, 0.5, 0], ["Au", "2g", 0, 0.5, 0.622], ["Zn", "1c", 0.5, 0.5, 0.5], ["Ga", "1d", 0, 0, 0.5], ["Ga", "2g", 0, 0.5, 0.8804]], "relaxed_in": "r²SCAN", "starting_structure": "a calculated one from the Alexandria database"}, "ground_state": {"method": "r²SCAN", "program": "dft", "energy_above_hull_meV_per_atom": 10, "magnetic_order": "none"}, "notes_on_the_results": {"notes": ["By Löwdin's projections in the DFT code, Au1's d orbitals hold 9.62 electrons, and dxy + dx²−y² − (dxz + dyz)/2 − dz² is −0.02, with z along the axis of Vzz; Au2's d orbitals hold 9.62 electrons, and dxy + dx²−y² − (dxz + dyz)/2 − dz² is −0.01, with z along the axis of Vzz; Au3's d orbitals hold 9.63 electrons, and dxy + dx²−y² − (dxz + dyz)/2 − dz² is −0.03, with z along the axis of Vzz. These counts move charge from anions to cations, so they compare only between sites with like neighbours, and to about 0.03 electron. A positive imbalance makes Vzz more positive, but uneven p orbitals, which aren't counted, often outweigh it.", "The gradient at Au1, Au2 and Au3 is less sure than the known error says. Those of linear gold(I) were 11 to 38% too small, and those of square-planar gold(III) up to 1.9 mm/s off, most of all where the measured one is near zero.", "At Ba, Zn, Ga1 and Ga2, a coarser mesh of k-points may change the gradient by up to a quarter, or by 0.04 × 10²¹ V/m² where it is small."]}, "run_times": {"this_property": ["r²SCAN single point with electric field gradients (10 atoms, 1,800 k-points): 1.7 min on 4 vCPUs (Intel Xeon).", "r²SCAN single point with electric field gradients on a coarser k-mesh as a check (10 atoms, 784 k-points): 33 s on 4 vCPUs (Intel Xeon).", "r²SCAN single point (10 atoms, 384 k-points): 53 s on 4 vCPUs (AMD EPYC).", "Together these used 12 vCPU-minutes."]}}